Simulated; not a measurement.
{"formula": "CuMgSi2O6", "space_group": "C2/c", "property": "Bader charges", "method": {"name": "r²SCAN+U (U = 3 eV on Cu), with Bader's analysis of the density", "program": "our DFT code", "known_error": "In our tests on over 100 crystals, our DFT code's and VASP's mean charges of an element differed by 0.01 e in the median, and by about 0.3 e at most, in perchlorates, where our DFT code's match a calculation with all the electrons."}, "notes": ["Sites are numbered by element in the order of the structure's list, and are given only where an element's atoms differ by 0.05 e or more.", "A Bader charge is not an oxidation state: in a salt it's usually smaller, and in an alloy it also counts how the atoms share the space.", "Our own script averages the atoms' charges, and gives any maximum of the density on a bond between two like atoms of a non-metal or metalloid to those atoms.", "The remaining notes are on the crystal's structure and ground state.", "In our tests on ten oxides and oxychlorides of divalent Cu, the gap in r²SCAN with a U missed measured ones by 0.4 eV on average, and was from 1.0 too narrow to 0.4 too wide.", "r²SCAN+U can choose the wrong magnetic order, or give one to a crystal that really has none."], "caution": "The crystal's structure or ground state is in some doubt; see the notes after the results.", "structure": {"cell": {"a": 9.465, "b": 9.081, "c": 4.941, "beta": 104.17}, "sites": [["Cu", "4e", 0, 0.099, 0.25], ["Mg", "4e", 0, 0.7322, 0.25], ["Si", "8f", 0.2029, 0.4106, 0.2951], ["O", "8f", 0.1195, 0.0972, 0.6281], ["O", "8f", 0.1225, 0.272, 0.133], ["O", "8f", 0.1515, 0.4431, 0.5886]], "relaxed_in": "r²SCAN+U (U = 3 eV on Cu)", "starting_structure": "a calculated one from the Alexandria database"}, "values": {"mean_charges_e": {"Cu": 1.32, "Mg": 1.78, "Si": 3.32, "O": -1.62}, "charges_of_unlike_sites_e": {"O1": -1.55, "O2": -1.61, "O3": -1.7}, "mean_basin_volumes_Å3": {"Cu": 8.8, "Mg": 4.9, "Si": 2.8, "O": 13.9}}, "ground_state": {"method": "r²SCAN+U", "program": "our DFT code", "energy_above_hull_meV_per_atom": 47, "magnetic_order": "antiferromagnetic"}, "notes_on_the_results": {"notes": ["The remaining notes are on the crystal's structure and ground state.", "The crystal's relaxation moved far from the starting structure.", "Another structure of this formula, one from the Materials Project in space group Pbca, lies 39 meV per atom below the crystal."]}, "run_times": {"this_property": ["Our DFT code, r²SCAN+U single point with Bader charges (40 atoms, 96 k-points, spin-polarised): 44 s on 16 vCPUs (AMD EPYC)."]}}